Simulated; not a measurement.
{"formula": "BaSr3Pb2", "space_group": "Pmc2_1", "property": "effective masses", "method": {"name": "r²SCAN without spin–orbit coupling or phonons, as the bare bands' conductivity masses, averaged over each edge's carriers at 300 K", "program": "The DFT code and BoltzTraP2 26.3.1", "known_error": "In our tests on two lead chalcogenides, of whose gaps spin–orbit coupling takes much, masses without it were about four times the measured ones or more."}, "notes": ["A carrier's mass is the harmonic mean over directions.", "The distance to the next band is the least at one k-point, among the states within 0.1 eV of the edge.", "The remaining notes are on the crystal's structure and ground state.", "The ground state's two gaps alone don't show whether spin–orbit coupling has inverted the bands.", "Without spin–orbit coupling, the gap in r²SCAN of a compound of Pb, Bi or Po can be far wider than the real one, as it is in PbTe and Bi₂Te₃.", "With spin–orbit coupling a gap in r²SCAN is usually too narrow, unless the bands are inverted, so it needn't be nearer the real one than the gap without."], "caution": "Some of these results are doubtful; see the notes after them.", "structure": {"cell": {"a": 5.479, "b": 10.187, "c": 8.781}, "sites": [["Ba", "2a", 0, 0.0697, 0], ["Sr", "2a", 0, 0.3286, 0.3693], ["Sr", "2b", 0.5, 0.1781, 0.6703], ["Sr", "2b", 0.5, 0.4283, 0.0426], ["Pb", "2a", 0, 0.357, 0.7609], ["Pb", "2b", 0.5, 0.1474, 0.277]], "relaxed_in": "r²SCAN", "starting_structure": "a calculated one from the Alexandria database"}, "values": {"electron_mass_mₑ": 0.17, "electron_masses_by_direction_mₑ": {"along a": 0.095, "along c": 0.21, "along b": 0.38}, "electron_density_of_states_mass_mₑ": 0.16, "effective_density_of_conduction_states_at_300_K_per_cm3": 1.7e+18, "conduction_bottom_at": "Γ", "distance_to_the_next_conduction_band_eV": 0.3, "hole_mass_mₑ": 0.45, "hole_masses_by_direction_mₑ": {"along a": 0.25, "along c": 0.43, "along b": 3.2}, "hole_density_of_states_mass_mₑ": 0.99, "effective_density_of_valence_states_at_300_K_per_cm3": 2.5e+19, "valence_top_at": "Γ", "distance_to_the_next_valence_band_eV": 0.01}, "ground_state": {"method": "r²SCAN", "program": "dft", "energy_above_hull_meV_per_atom": 3, "magnetic_order": "none"}, "notes_on_the_results": {"notes": ["Spin–orbit coupling, which is left out, takes much of HSE06's gap, so the real masses may be far from these, and even several times lighter.", "Spin–orbit coupling may invert these bands, which would make these masses false."]}, "run_times": {"this_property": ["r²SCAN single point with band energies, 6 runs (12 atoms, 54 k-points): from 8 s (bands at 28 k-points) to 39 s (bands at 320 k-points) on 16 vCPUs (AMD EPYC), summing to 2.4 min.", "BoltzTraP2, band interpolation and Boltzmann transport (12 atoms, 6 bands, 600 irreducible k-points): 15 s on 4 vCPUs (AMD EPYC).", "Together these used 39 vCPU-minutes."]}}